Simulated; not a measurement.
{"formula": "Ag5Au", "space_group": "Amm2", "property": "optical response and colour of a metal", "method": {"name": "r²SCAN", "program": "dft", "known_error": "In our tests on 21 metals, its reflectance near 633 nm missed the measured one by 4 percentage points in the median, but by 19 to 28 in copper, TiN and AuAl₂, and in an earlier test by 38 in VN."}, "notes": ["The spectrum is that of independent particles, without local fields or spin–orbit coupling. The free electrons' damping isn't calculated, but taken as 0.1 eV. The transitions between bands are smeared by 0.1 eV, and their lifetimes, which would smooth peaks and dips, are left out.", "A reflectance is a flat surface's at normal incidence, and the colour is that of its mirror reflection in daylight. They and ε are means over polarisations. The film is free-standing and has that mean ε, and the sunlight is AM1.5G. The sphere is far smaller than the wavelength, and a value for a range is a mean over photon energy.", "r²SCAN puts the filled d bands of Ag too high, so any transitions from them begin too low, in a true metal by some tenths of an eV.", "The lowest plasmon is taken as the first energy at which ε₁ rises through zero with an ε₂ under 2, or under 5 if that zero is sharp."], "caution": "The crystal's structure or ground state is in some doubt; see the notes after the results.", "structure": {"cell": {"a": 4.773, "b": 2.896, "c": 15.069}, "sites": [["Ag", "2a", 0, 0, 0], ["Ag", "2a", 0, 0, 0.333], ["Ag", "2a", 0, 0, 0.6657], ["Ag", "2b", 0.5, 0, 0.1099], ["Ag", "2b", 0.5, 0, 0.444], ["Au", "2b", 0.5, 0, 0.7769]], "relaxed_in": "r²SCAN", "starting_structure": "a calculated one from the Alexandria database"}, "values": {"unscreened_plasma_energy_of_free_electrons_eV": 8.45, "least_unscreened_plasma_energy_over_polarisations_eV": 8.09, "polarisation_of_plasmon_and_onset": "none, as they are those of the mean ε", "lowest_plasmon_eV": null, "interband_onset_eV": null, "reflectance_percent": {"450 nm": 74, "550 nm": 90, "633 nm": 92, "650 nm": 92}, "permittivity_at_633_nm": {"ε1": -17, "ε2": 3.3}, "interband_ε2": {"0.5 eV": 52, "0.75 eV": 12, "1 eV": 4.8, "1.25 eV": 2.6, "1.5 eV": 2.5, "2 eV": 2.3, "3 eV": 2.3, "5 eV": 3.9}, "plasmonic_quality_−ε1/ε2_at_633_nm": 5.0, "colour_CIELAB": {"L*": 96, "a*": -5, "b*": 12, "C*": 13}, "sunlight_absorbed_by_an_opaque_piece_percent": 12, "daylight_through_a_10_nm_film_percent": 55, "width_of_hyperbolic_range_eV": 0.0, "absorption_of_a_small_sphere_in_water_um2_per_um3": {"400 to 700 nm": 45, "700 to 1350 nm": 0.81}, "mean_interband_ε2_from_800_to_2500_nm": 9.7}, "ground_state": {"method": "r²SCAN", "program": "dft", "energy_above_hull_meV_per_atom": 14, "magnetic_order": "none"}, "notes_on_the_results": {"notes": ["The free electrons' plasma energy is 8.45 eV (8.3 along a, 9.0 along b and 8.1 along c). The mean ε₁ first rises through zero at 6.62 eV, but with an ε₂ of 2.4 that is too damped to count as a plasmon. With such a loss a zero counts only if its width is under a fifth of its energy, and this one's width is more than that energy. The mean ε has no plasmon up to 23 eV. By axis, the lowest plasmons are: 3.06 eV along a, none under 8 eV (a zero at 6.55 eV is too damped) along b and none under 8 eV (a zero at 6.44 eV is too damped) along c.", "Up to 8 eV, the mean ε₂ of the transitions between bands has a local peak of 5.0 at 3.6 eV. It is already over 1 at 0.3 eV, the lowest energy that is looked at, so no onset is given.", "At 633 nm, depending on the polarisation, it reflects 95% along a, 90% along b and 89% along c, a contrast of 6 points.", "Between 0.5 and 5 eV, a small sphere of it in water absorbs with its most prominent peak at 2.75 eV, where its cross-section for each volume is 135 μm² per μm³ and ε is −3.3 + 1.3i for the polarisation that absorbs most. The sphere's plasmon needs ε₁ near −3.5 and a small ε₂.", "From 3.07 eV to 3.58 eV, ε₁ is negative for one polarisation and positive for another, and that is the widest of several such stretches. But to count as hyperbolic it has to be larger in size than ε₂ in both, and no such range is 0.05 eV wide. Within that stretch it comes nearest at 3.24 eV, where ε is 1.1 + 4.3i along a, −1.8 + 3.5i along b and −1.2 + 3.7i along c.", "The remaining notes are on the crystal's structure and ground state.", "Another structure of this formula, one from Alexandria in space group Cmmm, lies 10 meV per atom below the crystal."]}, "run_times": {"this_property": ["r²SCAN single point with independent-particle optics (6 atoms, 540 k-points, 270-point k-mesh for the optics, 92 bands, k·p interpolation between the k-points): 90 s on 4 vCPUs (Intel Xeon)."]}}